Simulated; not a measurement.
{"formula": "Gd2SiO4Te", "space_group": "Pbcm", "property": "electric field gradients and quadrupole couplings", "method": {"name": "r²SCAN", "program": "dft", "known_error": "In our tests on 74 crystals, none a known magnet or with a U, 83 quadrupole couplings lay typically 10% from the measured ones, but small ones can be far off, and in four salts with nearly degenerate d orbitals Fe's Mössbauer splittings were mostly 1.6 to 3 times too large."}, "notes": ["The gradients are for atoms at rest. Vzz is the tensor's principal value of largest size. A coupling is the size of eQVzz/h, for the isotope's tabulated quadrupole moment Q (Stone, IAEA, INDC(NDS)-0833, 2021). A site's number counts its element's sites in the structure's order.", "Spin–orbit coupling is left out, which can move the gradients at and beside Gd and Te. In our tests it moved some heavy elements' by next to nothing, and Bi's in Bi₂Se₃ by over half.", "The gradient at Gd1 and Gd2 is less sure than the known error says: in our tests on three metals, Gd's was 0.4 to 1.6 times the measured one.", "The gradients are those of the magnetic state, whose order, uneven filling of the orbitals or slight distortion can give a site a gradient or an asymmetry that the structure's symmetry forbids. Where it makes a site's atoms differ, the largest is given. An NQR line leaves out the hyperfine field of that order, which would split it.", "The remaining notes are on the crystal's structure and ground state.", "The gap in r²SCAN is typically 20 to 30% too narrow, by our tests.", "With spin–orbit coupling a gap in r²SCAN is usually too narrow, so it needn't be nearer the real one than the gap without.", "r²SCAN can choose the wrong magnetic order, or give one to a crystal that really has none."], "caution": "The crystal's structure or ground state is in some doubt; see the notes after the results.", "values": {"sites": {"Gd1": {"Vzz_1e21_V_per_m2": 21.3, "asymmetry": 0.4, "isotope": "155Gd", "quadrupole_coupling_size_MHz": 653, "highest_NQR_line_MHz": 335}, "Gd2": {"Vzz_1e21_V_per_m2": 13.3, "asymmetry": 0.26, "isotope": "155Gd", "quadrupole_coupling_size_MHz": 409, "highest_NQR_line_MHz": 207}, "Si": {"Vzz_1e21_V_per_m2": 2.34, "asymmetry": 0.15}, "O1": {"Vzz_1e21_V_per_m2": 4.25, "asymmetry": 0.16, "Vzz_axis": "towards a neighbouring Si", "isotope": "17O", "quadrupole_coupling_size_MHz": 2.63, "highest_NQR_line_MHz": 0.784}, "O2": {"Vzz_1e21_V_per_m2": 3.99, "asymmetry": 0.25, "Vzz_axis": "towards a neighbouring Si", "isotope": "17O", "quadrupole_coupling_size_MHz": 2.47, "highest_NQR_line_MHz": 0.732}, "Te": {"Vzz_1e21_V_per_m2": 6.59, "asymmetry": 0.2}}}, "structure": {"cell": {"a": 6.189, "b": 7.077, "c": 11.11}, "sites": [["Gd", "4c", 0.1109, 0.25, 0], ["Gd", "4d", 0.3889, 0.5345, 0.25], ["Si", "4c", 0.6127, 0.25, 0], ["O", "8e", 0.2296, 0.5736, 0.034], ["O", "8e", 0.4483, 0.2342, 0.6164], ["Te", "4d", 0.0943, 0.911, 0.25]], "relaxed_in": "r²SCAN", "starting_structure": "a measured one from the Crystallography Open Database"}, "ground_state": {"method": "r²SCAN", "program": "dft", "energy_above_hull_meV_per_atom": 0, "magnetic_order": "antiferromagnetic"}, "notes_on_the_results": {"notes": ["By Löwdin's projections, O1's p orbital along the axis of Vzz holds 1.63 electrons, and the two across it 1.73 each on average; O2's p orbital along the axis of Vzz holds 1.63 electrons, and the two across it 1.72 each on average. These counts move charge from anions to cations, so they compare only between sites with like neighbours, and to about 0.03 electron. In our tests an imbalance of under 0.2 electron followed the gradient poorly.", "The remaining notes are on the crystal's structure and ground state.", "The ground state's band edges weren't searched for again with spin–orbit coupling, so its gap with that may be too wide."]}, "run_times": {"this_property": ["r²SCAN single point with electric field gradients (32 atoms, 90 k-points, spin-polarised): 2.1 min on 16 vCPUs (AMD EPYC).", "r²SCAN single point (32 atoms, 90 k-points, spin-polarised): 2.5 min on 16 vCPUs (AMD EPYC).", "Together these used 74 vCPU-minutes."]}}